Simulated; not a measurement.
{"material": "OsB₂ on 3C-SiC(110)", "family": "contacts to silicon carbide", "design": {"semiconductor": "3C-SiC", "face": "(110)", "contact": "OsB2"}, "name": "OsB₂ on 3C-SiC(110)", "semiconductor": "3C-SiC", "semiconductor_face": "(110)", "contact": "OsB2", "contact_structure": "relaxed from COD 1510804", "contact_space_group": "Pmmn", "spin": "none, so any magnetic order is left out", "terminating_element": null, "segregated_element": null, "method": "Periodic cells of alternating semiconductor and contact, each with two interfaces and its own orientation of the contact, which takes the strain. The learned potential PET-MAD chose each cell's endings and arrangement. Our DFT code then relaxed all but the semiconductor's middle in r²SCAN (PAW, 480 eV). A barrier joins r²SCAN's Fermi level to the bulk's HSE06 band edges through the electrostatic potential in that middle, with spin–orbit coupling in the valence edge. It and the interface energy are means of the cell's two interfaces. The interface energy is against the bulk semiconductor and the strained contact, whose strain energy is the learned potential's, at the chemical potentials given, which are in the middle of any range that is left free, and against the pure element for any added atoms. That with no reservoir has each cell at the potentials that favour it least, of those that the two crystals allow. A relaxation has settled once its forces are under 0.12 eV/Å and the next step promises under 0.03 eV, or once they are under 0.35 eV/Å and two steps have gained under 0.03 eV.", "check_against_measurements": {"summary": "This method failed its comparison with measurements on such contacts. Against 8 published barriers of cleanly laid or reacted contacts on bare 6H-SiC, it was 0.39 eV off (root mean square), and 0.18 eV too high on average. Seven more, on oxygen-covered 3C-SiC, were 0.71 eV too low. Over all 15, the difference between two contacts was 0.51 eV off, which is worse than the 0.41 eV of predicting none, and had the right sign in only 12 of 23 pairs that differ by 0.2 eV or more. Most compounds, and interface energies, are unchecked. The calculated gaps are 0.11 to 0.14 eV under the measured ones in Hara's thesis (Kyoto University). So these values are this method's, and aren't known to be a real contact's.", "properties": {}}, "notes": ["with one cell, the barrier is that of the arrangement found, and another search could give a different one", "every interface is clean and at 0 K; the search lets the outer 3 to 4 Å of each crystal mix, which for a reactive metal can take up most or all of the contact, as that may be only 11 Å thick", "the search is short and can miss the lowest arrangement, and the barriers have no image lowering or band bending", "the k-mesh is shifted to leave out the zone's centre, so states at a band's very edge aren't sampled; a negative barrier means that the Fermi level lies in the band, and its size is rough", "VASP supplied the band edges' small steps from the k-mesh to the true extrema, and the spin–orbit shift"], "electron_barrier_eV": 0.81, "hole_barrier_eV": 1.41, "hse06_band_gap_eV": 2.22, "interface_energy_J_per_m2": 2.46, "interface_energy_with_no_reservoir_J_per_m2": 2.46, "values_are": "means over the cells", "cells_without_a_result": 0, "barrier_standard_error_eV": 0.27, "barrier_standard_error_is": "from the 0.27 eV by which such a contact's cells usually scatter", "chemical_potentials_against_the_elements_eV": {"Si": -0.36, "C": -0.36, "Os": -0.35, "B": -0.17}, "cells": [{"contact_face": "(011)", "contact_strains_percent": [0.9, -0.8], "area_angstrom2": 53.6, "formula": "C64B48Os24Si64", "electron_barrier_eV": 0.81, "hole_barrier_eV": 1.41, "interface_energy_J_per_m2": 2.46, "k_mesh": [4, 4, 1], "largest_force_eV_per_angstrom": 0.152, "relaxation_settled": true, "thickest_mixed_layer_angstrom": 0.0, "contact_atoms": 72, "contact_atoms_over_3.6_angstrom_from_the_semiconductors": 42, "structure_from_the_learned_potential": {"lattice_angstrom": [[6.157, 0.0, 0.0], [0.0, 8.707, 0.0], [2.712, 3.612, 37.471]], "species": ["B", "B", "B", "B", "B", "B", "B", "B", "Os", "Os", "B", "Os", "Os", "Os", "Os", "B", "B", "B", "B", "B", "B", "Si", "C", "C", "Si", "Si", "C", "C", "Si", "Si", "C", "C", "Si", "C", "Si", "Si", "C", "Si", "C", "C", "Si", "Si", "C", "Si", "C", "C", "Si", "C", "C", "Si", "Si", "C", "Si", "Si", "C", "Si", "C", "Si", "C", "Si", "C", "Si", "C", "Si", "C", "Si", "C", "Si", "C", "Si", "C", "Si", "C", "Si", "C", "Si", "C", "Si", "C", "Si", "C", "Si", "C", "Si", "C", "Si", "C", "Si", "C", "Si", "C", "Si", "C", "Si", "C", "Si", "C", "Si", "C", "Si", "C", "Si", "C", "Si", "C", "Si", "C", "Si", "C", "Si", "C", "Si", "C", "Si", "C", "Si", "C", "Si", "C", "Si", "Si", "C", "C", "Si", "C", "C", "Si", "C", "Si", "Si", "C", "C", "Si", "C", "Si", "Si", "C", "Si", "C", "C", "Si", "Si", "C", "C", "Si", "Si", "C", "C", "Si", "B", "B", "B", "B", "B", "B", "Os", "Os", "Os", "Os", "B", "Os", "Os", "B", "B", "B", "B", "B", "B", "B", "B", "B", "B", "B", "Os", "Os", "Os", "Os", "Os", "Os", "B", "B", "B", "B", "B", "B", "B", "B", "B", "B", "B", "B", "Os", "Os", "Os", "Os", "Os", "Os", "B", "B", "B"], "cartesian_positions_angstrom": [[1.943, 7.013, -15.966], [1.955, 4.118, -15.952], [1.978, 1.198, -15.9], [0.847, 8.465, -15.468], [0.76, 5.554, -15.434], [0.849, 2.639, -15.42], [3.352, 4.088, -14.643], [3.345, 7.071, -14.616], [4.933, 8.455, -14.526], [4.945, 2.697, -14.487], [3.355, 1.209, -14.443], [4.92, 5.545, -14.056], [1.302, 4.131, -13.951], [1.284, 7.0, -13.947], [1.326, 1.188, -13.804], [2.87, 5.559, -13.72], [2.952, 2.849, -13.261], [2.937, 8.361, -13.163], [5.289, 1.203, -13.02], [5.616, 3.974, -12.793], [6.154, 8.441, -12.728], [4.643, 6.522, -11.71], [3.144, 7.73, -11.629], [3.072, 3.061, -11.614], [1.449, 2.124, -11.54], [1.588, 6.67, -11.486], [6.106, 3.335, -11.456], [6.144, 7.629, -11.414], [4.656, 2.111, -11.405], [3.091, 4.314, -10.146], [4.593, 5.455, -10.1], [1.573, 5.438, -10.07], [3.092, 0.023, -10.032], [1.51, 1.068, -9.987], [6.148, 4.413, -9.992], [6.144, -0.009, -9.91], [4.63, 1.067, -9.885], [4.599, 6.519, -8.51], [3.079, 3.28, -8.52], [3.076, 7.621, -8.491], [1.538, 2.191, -8.476], [1.557, 6.52, -8.477], [0.005, 3.296, -8.458], [4.62, 2.199, -8.427], [0.0, 7.578, -8.429], [4.611, 5.44, -6.949], [3.078, 4.352, -6.955], [1.538, 1.09, -6.935], [1.546, 5.44, -6.935], [3.08, 0.002, -6.938], [0.001, 4.364, -6.922], [4.62, 1.092, -6.905], [-0.001, -0.009, -6.914], [4.614, 6.528, -5.398], [3.078, 3.268, -5.4], [4.618, 2.181, -5.379], [3.077, 7.62, -5.394], [1.542, 6.529, -5.39], [6.158, 3.269, -5.386], [1.54, 2.178, -5.392], [6.157, 7.613, -5.38], [0.0, 0.0, -3.848], [4.618, 5.442, -3.848], [0.0, 4.354, -3.848], [4.618, 1.088, -3.848], [3.079, 0.0, -3.848], [1.539, 5.442, -3.848], [3.079, 4.354, -3.848], [1.539, 1.088, -3.848], [1.539, 2.177, -2.309], [0.0, 7.619, -2.309], [1.539, 6.531, -2.309], [0.0, 3.265, -2.309], [4.618, 2.177, -2.309], [3.079, 7.619, -2.309], [4.618, 6.531, -2.309], [3.079, 3.265, -2.309], [3.079, 4.354, -0.77], [1.539, 1.088, -0.77], [3.079, 0.0, -0.77], [1.539, 5.442, -0.77], [6.157, 4.354, -0.77], [4.618, 1.088, -0.77], [6.157, 0.0, -0.77], [4.618, 5.442, -0.77], [4.618, 6.531, 0.77], [3.079, 3.265, 0.77], [4.618, 2.177, 0.77], [3.079, 7.619, 0.77], [1.539, 6.531, 0.77], [0.0, 3.265, 0.77], [1.539, 2.177, 0.77], [0.0, 7.619, 0.77], [0.0, 0.0, 2.309], [4.618, 5.442, 2.309], [0.0, 4.354, 2.309], [4.618, 1.088, 2.309], [3.079, 0.0, 2.309], [1.539, 5.442, 2.309], [3.079, 4.354, 2.309], [1.539, 1.088, 2.309], [1.539, 2.177, 3.848], [0.0, 7.619, 3.848], [1.539, 6.531, 3.848], [0.0, 3.265, 3.848], [4.618, 2.177, 3.848], [3.079, 7.619, 3.848], [4.618, 6.531, 3.848], [3.079, 3.265, 3.848], [3.078, 4.354, 5.392], [1.54, 1.089, 5.394], [3.075, -0.002, 5.391], [1.54, 5.444, 5.4], [0.0, 4.357, 5.379], [4.618, 1.082, 5.379], [0.004, -0.004, 5.398], [4.617, 5.446, 5.386], [4.619, 2.167, 6.914], [-0.002, 3.267, 6.904], [4.617, 6.54, 6.923], [1.539, 2.178, 6.939], [3.072, 7.616, 6.934], [3.081, 3.266, 6.934], [1.54, 6.528, 6.956], [0.007, 7.616, 6.949], [4.618, 1.045, 8.427], [-0.002, 4.373, 8.428], [4.613, 5.469, 8.456], [3.061, -0.014, 8.478], [3.08, 4.365, 8.476], [1.542, 1.088, 8.489], [1.539, 5.454, 8.519], [0.019, -0.014, 8.511], [6.146, 3.239, 9.884], [4.632, 2.163, 9.912], [4.628, 6.586, 9.992], [3.108, 3.241, 9.986], [1.527, 2.195, 10.032], [3.044, 7.61, 10.068], [0.024, 7.628, 10.098], [1.527, 6.487, 10.146], [6.122, 4.28, 11.406], [4.629, 1.093, 11.414], [4.672, 5.507, 11.456], [3.029, 0.132, 11.486], [3.17, 4.299, 11.539], [1.547, 5.235, 11.612], [1.473, 1.194, 11.629], [6.13, -0.016, 11.713], [4.622, 1.909, 12.726], [5.168, 6.146, 12.791], [5.493, 3.372, 13.019], [1.686, 1.824, 13.163], [1.668, 5.025, 13.261], [1.752, 7.729, 13.716], [3.292, 3.364, 13.803], [3.34, 0.463, 13.946], [3.317, 6.305, 13.948], [5.859, 7.72, 14.056], [1.265, 3.376, 14.444], [5.831, 4.868, 14.487], [5.848, 1.913, 14.528], [1.28, 0.529, 14.618], [1.264, 6.261, 14.644], [3.768, 4.81, 15.417], [3.869, 7.723, 15.433], [3.773, 1.927, 15.466], [2.643, 3.364, 15.9], [2.681, 0.467, 15.964], [2.669, 6.285, 15.95], [5.227, 7.726, 16.542], [5.193, 1.921, 16.618], [5.188, 4.827, 16.599], [0.647, 0.472, 16.903], [0.644, 3.37, 16.9], [0.643, 6.27, 16.914], [3.211, 7.725, 17.511], [3.2, 1.928, 17.523], [3.194, 4.818, 17.496], [4.816, 0.46, 17.775], [4.808, 3.374, 17.773], [4.814, 6.281, 17.774], [1.144, 7.727, 18.479], [1.134, 1.91, 18.474], [1.132, 4.827, 18.482], [0.038, 0.455, 18.987], [0.043, 3.371, 18.984], [0.037, 6.279, 18.998], [2.521, 7.727, 19.702], [2.514, 1.907, 19.702], [2.526, 4.827, 19.687], [4.124, 0.467, 19.959], [4.133, 3.375, 19.946], [4.141, 6.265, 19.974], [0.537, 7.718, 20.561], [0.527, 1.922, 20.558], [0.533, 4.82, 20.567], [2.108, 0.468, 20.934], [2.14, 3.37, 20.847], [2.145, 6.272, 20.87]]}, "structure_relaxed_in_r2scan": {"lattice_angstrom": [[6.157, 0.0, 0.0], [0.0, 8.707, 0.0], [2.677, 3.619, 37.476]], "species": ["B", "B", "B", "B", "B", "B", "B", "B", "Os", "Os", "B", "Os", "Os", "Os", "Os", "B", "B", "B", "B", "B", "B", "Si", "C", "C", "Si", "Si", "C", "C", "Si", "Si", "C", "C", "Si", "C", "Si", "Si", "C", "Si", "C", "C", "Si", "Si", "C", "Si", "C", "C", "Si", "C", "C", "Si", "Si", "C", "Si", "Si", "C", "Si", "C", "Si", "C", "Si", "C", "Si", "C", "Si", "C", "Si", "C", "Si", "C", "Si", "C", "Si", "C", "Si", "C", "Si", "C", "Si", "C", "Si", "C", "Si", "C", "Si", "C", "Si", "C", "Si", "C", "Si", "C", "Si", "C", "Si", "C", "Si", "C", "Si", "C", "Si", "C", "Si", "C", "Si", "C", "Si", "C", "Si", "C", "Si", "C", "Si", "C", "Si", "C", "Si", "C", "Si", "C", "Si", "Si", "C", "C", "Si", "C", "C", "Si", "C", "Si", "Si", "C", "C", "Si", "C", "Si", "Si", "C", "Si", "C", "C", "Si", "Si", "C", "C", "Si", "Si", "C", "C", "Si", "B", "B", "B", "B", "B", "B", "Os", "Os", "Os", "Os", "B", "Os", "Os", "B", "B", "B", "B", "B", "B", "B", "B", "B", "B", "B", "Os", "Os", "Os", "Os", "Os", "Os", "B", "B", "B", "B", "B", "B", "B", "B", "B", "B", "B", "B", "Os", "Os", "Os", "Os", "Os", "Os", "B", "B", "B"], "cartesian_positions_angstrom": [[1.982, 7.017, -15.956], [1.994, 4.104, -15.916], [2.013, 1.178, -15.886], [0.884, 8.43, -15.468], [0.752, 5.544, -15.432], [0.881, 2.641, -15.411], [3.392, 4.102, -14.623], [3.385, 7.045, -14.564], [4.967, 8.418, -14.542], [4.968, 2.718, -14.501], [3.388, 1.198, -14.381], [4.968, 5.535, -14.023], [1.318, 4.116, -13.942], [1.33, 6.96, -13.972], [1.327, 1.164, -13.813], [2.934, 5.557, -13.632], [2.948, 2.817, -13.288], [2.958, 8.324, -13.177], [5.296, 1.214, -13.054], [5.632, 3.959, -12.792], [6.174, 8.416, -12.722], [4.634, 6.535, -11.67], [3.138, 7.742, -11.629], [3.064, 3.047, -11.632], [1.445, 2.112, -11.53], [1.575, 6.667, -11.505], [6.105, 3.32, -11.461], [6.125, 7.641, -11.402], [4.662, 2.082, -11.412], [3.082, 4.31, -10.141], [4.585, 5.449, -10.085], [1.563, 5.439, -10.07], [3.088, 0.023, -10.026], [1.504, 1.066, -9.983], [6.141, 4.408, -9.991], [6.137, -0.009, -9.901], [4.626, 1.075, -9.882], [4.595, 6.519, -8.502], [3.073, 3.278, -8.518], [3.07, 7.62, -8.491], [1.534, 2.191, -8.474], [1.551, 6.518, -8.481], [0.001, 3.296, -8.459], [4.617, 2.203, -8.424], [-0.004, 7.578, -8.427], [4.609, 5.441, -6.946], [3.075, 4.352, -6.953], [1.534, 1.093, -6.934], [1.543, 5.441, -6.936], [3.076, 0.004, -6.938], [-0.001, 4.362, -6.922], [4.618, 1.093, -6.907], [-0.003, -0.009, -6.912], [4.613, 6.528, -5.396], [3.077, 3.267, -5.4], [4.616, 2.179, -5.378], [3.077, 7.621, -5.395], [1.541, 6.529, -5.392], [6.155, 3.27, -5.385], [1.538, 2.178, -5.39], [6.156, 7.615, -5.379], [0.0, 0.0, -3.848], [4.618, 5.442, -3.848], [0.0, 4.354, -3.848], [4.618, 1.088, -3.848], [3.079, 0.0, -3.848], [1.539, 5.442, -3.848], [3.079, 4.354, -3.848], [1.539, 1.088, -3.848], [1.539, 2.177, -2.309], [0.0, 7.619, -2.309], [1.539, 6.531, -2.309], [0.0, 3.265, -2.309], [4.618, 2.177, -2.309], [3.079, 7.619, -2.309], [4.618, 6.531, -2.309], [3.079, 3.265, -2.309], [3.079, 4.354, -0.77], [1.539, 1.088, -0.77], [3.079, 0.0, -0.77], [1.539, 5.442, -0.77], [6.157, 4.354, -0.77], [4.618, 1.088, -0.77], [6.157, 0.0, -0.77], [4.618, 5.442, -0.77], [4.618, 6.531, 0.77], [3.079, 3.265, 0.77], [4.618, 2.177, 0.77], [3.079, 7.619, 0.77], [1.539, 6.531, 0.77], [0.0, 3.265, 0.77], [1.539, 2.177, 0.77], [0.0, 7.619, 0.77], [0.0, 0.0, 2.309], [4.618, 5.442, 2.309], [0.0, 4.354, 2.309], [4.618, 1.088, 2.309], [3.079, 0.0, 2.309], [1.539, 5.442, 2.309], [3.079, 4.354, 2.309], [1.539, 1.088, 2.309], [1.539, 2.177, 3.848], [0.0, 7.619, 3.848], [1.539, 6.531, 3.848], [0.0, 3.265, 3.848], [4.618, 2.177, 3.848], [3.079, 7.619, 3.848], [4.618, 6.531, 3.848], [3.079, 3.265, 3.848], [3.081, 4.355, 5.39], [1.542, 1.091, 5.396], [3.077, -0.002, 5.392], [1.541, 5.443, 5.4], [0.002, 4.355, 5.379], [4.619, 1.084, 5.379], [0.005, -0.003, 5.396], [4.621, 5.446, 5.386], [4.622, 2.166, 6.912], [0.001, 3.269, 6.908], [4.62, 6.538, 6.923], [1.543, 2.18, 6.939], [3.076, 7.617, 6.936], [3.085, 3.268, 6.933], [1.544, 6.528, 6.953], [0.01, 7.616, 6.946], [4.624, 1.046, 8.428], [0.003, 4.379, 8.425], [4.618, 5.471, 8.46], [3.068, -0.014, 8.48], [3.086, 4.366, 8.474], [1.549, 1.088, 8.491], [1.546, 5.453, 8.519], [0.025, -0.014, 8.503], [6.151, 3.25, 9.883], [4.64, 2.166, 9.902], [4.637, 6.584, 9.992], [3.116, 3.242, 9.983], [1.532, 2.199, 10.027], [3.058, 7.614, 10.068], [0.036, 7.625, 10.086], [1.539, 6.485, 10.142], [6.117, 4.257, 11.413], [4.652, 1.108, 11.405], [4.672, 5.496, 11.464], [3.043, 0.133, 11.5], [3.176, 4.286, 11.532], [1.558, 5.222, 11.634], [1.484, 1.211, 11.629], [6.146, 0.001, 11.675], [4.61, 1.892, 12.72], [5.151, 6.133, 12.794], [5.486, 3.393, 13.057], [1.669, 1.792, 13.178], [1.678, 4.993, 13.29], [1.698, 7.731, 13.626], [3.301, 3.343, 13.816], [3.302, 0.428, 13.968], [3.308, 6.29, 13.946], [5.82, 7.713, 14.016], [1.239, 3.371, 14.38], [5.817, 4.895, 14.504], [5.822, 1.886, 14.54], [1.248, 0.51, 14.565], [1.235, 6.278, 14.627], [3.744, 4.815, 15.42], [3.881, 7.718, 15.433], [3.748, 1.892, 15.462], [2.618, 3.356, 15.891], [2.643, 0.477, 15.946], [2.64, 6.278, 15.924], [5.205, 7.719, 16.538], [5.167, 1.92, 16.624], [5.169, 4.831, 16.611], [0.66, 0.492, 16.913], [0.642, 3.366, 16.912], [0.672, 6.26, 16.936], [3.167, 7.726, 17.504], [3.174, 1.918, 17.534], [3.176, 4.818, 17.505], [4.806, 0.454, 17.759], [4.8, 3.368, 17.758], [4.813, 6.286, 17.759], [1.143, 7.733, 18.493], [1.14, 1.905, 18.484], [1.133, 4.827, 18.494], [0.01, 0.453, 18.982], [0.02, 3.376, 18.98], [0.004, 6.286, 18.998], [2.498, 7.727, 19.724], [2.498, 1.9, 19.722], [2.507, 4.829, 19.709], [4.139, 0.454, 19.972], [4.122, 3.372, 19.926], [4.143, 6.263, 19.989], [0.485, 7.713, 20.554], [0.485, 1.946, 20.549], [0.507, 4.819, 20.564], [2.104, 0.462, 20.94], [2.136, 3.371, 20.848], [2.142, 6.275, 20.868]]}}], "run_times": ["structure search with the learned potential PET-MAD, 3 runs (92 to 237 atoms): 629 to 1,364 s each on 16 vCPUs (AMD EPYC).", "r²SCAN relaxation in our DFT code (200 atoms): 266 s on 16 vCPUs (Intel Xeon).", "r²SCAN single point in our DFT code (200 atoms): 724 s on 16 vCPUs (Intel Xeon)."]}